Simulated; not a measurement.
{"formula": "FeRuAl2", "space_group": "P4/mmm", "property": "Mössbauer parameters", "of": {"nucleus": "99Ru"}, "method": {"name": "r²SCAN", "program": "dft", "known_error": "In our tests its isomer shifts missed 11 measured ones by 0.06 mm/s on average, of a range of 1.9."}, "notes": ["The parameters are for atoms at rest. Velocities are for the γ ray of 89.4 keV. The coupling is eQVzz, for the excited level's tabulated quadrupole moment Q of +231 mb (Stone, IAEA, INDC(NDS)-0833, 2021).", "The hyperfine field rests on the calculated magnetic order, leaves out its orbital and dipolar parts, which can be as large, and isn't given as a value. In our tests on two oxides, with parallel spins, it was 0.9 and 2.9 times the measured one.", "The isomer shift is against Ru metal, from the density at the nucleus by a straight line that is fitted to the measured shifts of 11 sites. Four of those are complex ions, which we calculated in salts of our own choice. We haven't compared this nucleus's calculated couplings with measured ones.", "The gradients are those of the magnetic state, whose order, uneven filling of the orbitals or slight distortion can give a site a gradient or an asymmetry that the structure's symmetry forbids.", "The remaining notes are on the crystal's structure and ground state.", "r²SCAN puts the magnetic metals Cr, Fe and Co too low in energy beside many of their compounds, so one that has been made can seem unstable, most of all where that element is among its competing phases.", "r²SCAN can give a metal moments that are too large, or that the real one lacks, and can choose the wrong order."], "caution": "The crystal's structure or ground state is in some doubt; see the notes after the results.", "values": {"sites": {"Ru": {"isomer_shift_mm_per_s": -0.39, "quadrupole_coupling_mm_per_s": -0.3, "Vzz_1e21_V_per_m2": -3.84, "asymmetry": 0.04, "Vzz_axis": "along c", "contact_hyperfine_field_T": null}}}, "structure": {"cell": {"a": 4.193, "c": 2.931}, "sites": [["Fe", "1a", 0, 0, 0], ["Ru", "1c", 0.5, 0.5, 0], ["Al", "2e", 0, 0.5, 0.5]], "relaxed_in": "r²SCAN", "starting_structure": "a calculated one from the Alexandria database"}, "ground_state": {"method": "r²SCAN", "program": "dft", "energy_above_hull_meV_per_atom": 109, "magnetic_order": "antiferromagnetic"}, "notes_on_the_results": {"notes": ["At Ru the calculation gives a contact hyperfine field of zero.", "By Löwdin's projections, Ru's d orbitals hold 7.72 electrons, and dxy + dx²−y² − (dxz + dyz)/2 − dz² is +0.02, with z along the axis of Vzz. These counts move charge from anions to cations, so they compare only between sites with like neighbours, and to about 0.03 electron. A positive imbalance makes Vzz more positive, but uneven p orbitals, which aren't counted, often outweigh it.", "The remaining notes are on the crystal's structure and ground state.", "In its magnetic order, a distortion strains the crystal by up to 0.3%, which is averaged out in the structure that is given."]}, "run_times": {"this_property": ["r²SCAN single point with electric field gradients, 2 runs (8 atoms, spin-polarised): 24 s (1,760 k-points) and 50 s (3,640 k-points) on 16 vCPUs (AMD EPYC).", "r²SCAN single point (8 atoms, 840 k-points, spin-polarised): 17 s on 16 vCPUs (AMD EPYC).", "Together these used 24 vCPU-minutes."]}}